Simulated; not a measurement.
{"formula": "AuSbO4", "space_group": "Cmmm", "property": "relaxed structure and formation energy", "method": {"name": "r²SCAN+rVV10", "program": "dft", "known_error": "On layered crystals in our tests, it missed measured formation enthalpies by 0.08 eV per atom and volumes by 1.9% on average. Its competing phases and elements may have used any of our builds. Put on one zero, their energies agreed within 0.13 meV per atom in nine of ten, but about one magnetic run in fifty ended in another state."}, "notes": ["A learned potential took the relaxation's first steps, and DFT finished it. No distortion of lower symmetry was looked for, except any that an order of spins or orbitals brings, so the crystal may be unstable against one.", "The values with spin–orbit coupling rest on a further run, with no atom moved. All the others leave it out.", "The hull is built from a list of measured and predicted phases of these elements, in the same method. Most of those were relaxed by a learned potential and then loosely by DFT, which in a few left the potential's cell as it was.", "In our tests the cohesive energies of 22 transition metals missed by 0.4 eV per atom on average, and a compound carries its elements' errors in proportion.", "A label such as O1 counts that element's sites, in the structure's order.", "The formation energy is relative to fcc Au, rhombohedral Sb and O₂ molecules.", "In our tests on compounds of Rh, Ir, Pd, Pt or Au with oxygen or a halogen, the gap in r²SCAN+rVV10 was typically 30 to 50% narrower than HSE06's, which may itself be too wide."], "structure": {"cell": {"a": 6.634, "b": 8.205, "c": 3.031}, "sites": [["Au", "2a", 0, 0, 0], ["Sb", "2c", 0.5, 0, 0.5], ["O", "4h", 0.1934, 0, 0.5], ["O", "4i", 0, 0.3442, 0]], "relaxed_in": "r²SCAN+rVV10", "before_relaxation": {"source": "a calculated one from the Alexandria database", "space_group": "Cmmm", "cell": {"a": 6.768, "b": 8.83, "c": 3.068}, "sites": [["Au", "2a", 0, 0, 0], ["Sb", "2c", 0.5, 0, 0.5], ["O", "4h", 0.1932, 0, 0.5], ["O", "4i", 0, 0.3526, 0]]}}, "values": {"formation_energy_eV_per_atom": -0.878, "energy_above_hull_meV_per_atom": 65, "cohesive_energy_eV_per_atom": 3.88, "band_gap_eV": 1.31, "gap_is_direct": false, "least_direct_gap_eV": 1.41, "density_g_per_cm3": 7.7, "volume_Å3_per_atom": 13.75, "magnetic_order": "none", "formation_energy_with_spin_orbit_eV_per_atom": -0.888, "band_gap_with_spin_orbit_eV": 1.35, "least_direct_gap_with_spin_orbit_eV": 1.37, "dimensions_of_bonding": 2, "is_polar": false, "nearest_neighbours_Å": {"Sb–O": 1.98, "Au–O": 1.99}, "neighbours": {"Au": "6 O (4 at 1.99 and 2 at 2.82 Å) [AuO₄ square, angles 81 to 99°]", "Sb": "6 O (4 at 1.98 and 2 at 2.03 Å) [SbO₆ octahedron, angles 80 to 100°]", "O1": "2 Au at 1.99 Å and 1 Sb at 2.03 Å", "O2": "2 Sb at 1.98 Å (100° apart) and 1 Au at 2.82 Å"}, "shortest_distances_of_other_pairs_Å": {"Au–Au": 3.03, "Sb–Sb": 3.03, "Au–Sb": 3.65}, "lowest_mixture_of_other_formulas": [{"formula": "Sb2O5", "space_group": "C2/c", "share_of_atoms": 0.583, "formation_energy_eV_per_atom": -1.493}, {"formula": "Au2O3", "space_group": "Fdd2", "share_of_atoms": 0.417, "formation_energy_eV_per_atom": -0.173, "structure_is_from": "the Materials Project"}], "energy_above_that_mixture_meV_per_atom": 65}, "notes_on_the_results": {"notes": ["Through its 6 O, Au shares edges with 2 Au, and corners with 8 Sb. Through its 6 O, Sb shares edges with 2 Sb, and corners with 8 Au.", "The strongest bonds, judged by their lengths, form layers, and the shortest contact between those is Au–O at 2.82 Å.", "Learned potentials relaxed some other structures of this formula and put them higher, and DFT didn't calculate them. The nearest is in space group C2/c, and is estimated to lie about 70 meV per atom higher.", "The relaxed crystal is itself among the listed phases, one from Alexandria.", "No moments survive from a start with parallel spins.", "The band gap is indirect, from the zone-boundary point k = (0, 1, 0) to the zone-boundary point k = (0, 1, 0.5). The least direct gap lies at a point near k = (0, 0.5, 0.5). Here k is in the reciprocal axes of the conventional cell."]}, "run_times": {"relaxation_and_ground_state": ["The learned potential PET-MAD, first guess at the structure, which DFT may not use (6 atoms): 13 s on 4 vCPUs (AMD EPYC).", "r²SCAN+rVV10 single point, 2 runs (6 atoms): 5 s (72 k-points) and 8 s (120 k-points, spin-polarised) on 4 vCPUs (AMD EPYC).", "r²SCAN+rVV10 relaxation (6 atoms, 120 k-points, 8 steps): 12 s on 4 vCPUs (AMD EPYC).", "r²SCAN+rVV10 relaxation (6 atoms, 432 k-points, 2 steps): 6 s on 16 vCPUs (AMD EPYC).", "r²SCAN+rVV10 single point with band energies, 2 runs (6 atoms, 120 k-points): 7 s (bands at 15 k-points) and 11 s (bands at 119 k-points) on 4 vCPUs (AMD EPYC).", "r²SCAN+rVV10+SOC single point with band energies (6 atoms, 72 k-points, bands at 12 k-points): 9 s on 4 vCPUs (AMD EPYC).", "Together these used 5.9 vCPU-minutes."]}}